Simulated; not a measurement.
{"formula": "(NH4)2MgF4", "space_group": "P2_1/c", "property": "spin–orbit splittings at the band edges", "method": {"name": "r²SCAN with spin–orbit coupling", "program": "dft", "known_error": "In our tests on 11 semiconductors with no atom heavier than tellurium, r²SCAN's split-off energies were typically 5% under the measured ones (in Carrier and Wei, arXiv:cond-mat/0403409), while its gaps are usually too narrow, and its spin splittings have had only one test against measurement (Sakano et al., arXiv:1205.3005)."}, "notes": ["The bands, and so the gap, were made self-consistent with spin–orbit coupling, with no atom moved.", "The crystal has an inversion, which with time reversal keeps every level twofold, so no band's spins are split.", "The remaining notes are on the crystal's structure and ground state.", "The gap in r²SCAN+rVV10 is typically 20 to 30% too narrow, by our tests."], "structure": {"cell": {"a": 7.24, "b": 5.687, "c": 5.641, "beta": 108.67}, "sites": [["N", "4e", 0.3133, 0.5033, 0.1311], ["H", "4e", 0.2102, 0.0921, 0.6809], ["H", "4e", 0.288, 0.6809, 0.1446], ["H", "4e", 0.2977, 0.0291, 0.4461], ["H", "4e", 0.453, 0.0331, 0.7434], ["Mg", "2a", 0, 0, 0], ["F", "4e", 0.0154, 0.2335, 0.7397], ["F", "4e", 0.289, 0.5188, 0.6307]], "relaxed_in": "r²SCAN+rVV10", "starting_structure": "a calculated one from the Materials Project"}, "values": {"r²SCAN_gap_without_the_coupling_eV": 7.16, "r²SCAN_gap_with_the_coupling_eV": 7.16, "valence_top_at": "Γ", "conduction_bottom_at": "Γ", "valence_spin_splitting_meV": 0, "valence_spin_splitting_coefficient_α_eV_Å": 0, "conduction_spin_splitting_meV": 0, "conduction_spin_splitting_coefficient_α_eV_Å": 0}, "ground_state": {"method": "r²SCAN+rVV10", "program": "dft", "energy_above_hull_meV_per_atom": 0, "magnetic_order": "none"}, "notes_on_the_results": {"notes": ["Without the coupling, neither edge is a threefold level that lies clear of the other bands, so no split-off energy is given.", "The remaining notes are on the crystal's structure and ground state.", "The crystal's relaxation began in space group P2_1/c with 60 atoms in the primitive cell, and ended within 0.03 Å of a smaller cell in that group."]}, "run_times": {"this_property": ["r²SCAN single point (30 atoms, 48 k-points): 9 s on 4 vCPUs (AMD EPYC).", "r²SCAN single point (30 atoms, 180 k-points): 8 s on 16 vCPUs (AMD EPYC).", "r²SCAN single point with band energies (30 atoms, 48 k-points, bands at 102 k-points): 10 s on 16 vCPUs (AMD EPYC).", "r²SCAN single point with band energies (30 atoms, 48 k-points, bands at 5 k-points): 11 s on 4 vCPUs (AMD EPYC).", "r²SCAN+SOC single point with band energies (30 atoms, 48 k-points, with a search for the band edges over many further k-points): 10 s on 16 vCPUs (AMD EPYC).", "Together these used 8.8 vCPU-minutes."]}}